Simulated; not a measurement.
{"formula": "C6H7Cl2N", "space_group": "P-1", "property": "band gap under pressure", "method": {"name": "r²SCAN+rVV10, from cells of slightly less and more volume with the shape and atoms relaxed, at 0 K", "program": "dft", "known_error": "In our tests of r²SCAN on nine mostly stiff crystals without moments, the gap's dE/d ln V was on average 1.0 eV from the measured one and its dE/dP 7 meV per GPa, though a soft crystal's error per GPa can be many times that."}, "notes": ["Its molecules, chains or layers are only weakly bound to one another, so the modulus, and any slope per GPa, is rough.", "The remaining notes are on the crystal's structure and ground state.", "In a crystal of molecules, the gap in r²SCAN+rVV10 was typically 35 to 45% narrower than by G₀W₀ in our tests."], "caution": "Some of these results are doubtful; see the notes after them.", "values": {"gap_slope_with_pressure_meV_per_GPa": 11.6, "gap_slope_with_log_volume_eV": -0.18, "least_direct_gap_slope_with_log_volume_eV": -0.32, "hydrostatic_bulk_modulus_GPa": 15.8}, "structure": {"cell": {"a": 6.809, "b": 7.405, "c": 7.414, "alpha": 70.96, "beta": 76.99, "gamma": 72.5}, "sites": [["C", "2i", 0.1439, 0.1863, 0.2168], ["C", "2i", 0.2071, 0.1143, 0.0577], ["C", "2i", 0.2513, 0.4759, 0.0416], ["C", "2i", 0.2928, 0.2275, 0.8852], ["C", "2i", 0.317, 0.411, 0.8792], ["C", "2i", 0.3581, 0.1701, 0.702], ["H", "2i", 0.0734, 0.1081, 0.3544], ["H", "2i", 0.1129, 0.4211, 0.3212], ["H", "2i", 0.1878, 0.9702, 0.0726], ["H", "2i", 0.2618, 0.6152, 0.0514], ["H", "2i", 0.2592, 0.2754, 0.5967], ["H", "2i", 0.3838, 0.5015, 0.7466], ["H", "2i", 0.5198, 0.1757, 0.6459], ["N", "2i", 0.1653, 0.3638, 0.204], ["Cl", "2i", 0.1675, 0.6732, 0.4062], ["Cl", "2i", 0.3343, 0.9305, 0.7207]], "relaxed_in": "r²SCAN+rVV10", "starting_structure": "a measured one from the Crystallography Open Database"}, "ground_state": {"method": "r²SCAN+rVV10", "program": "dft", "energy_above_hull_meV_per_atom": 189, "band_gap_eV": 2.85, "magnetic_order": "none"}, "notes_on_the_results": {"notes": ["With 2% less and more volume (steps of 0.02 in ln V), and the shape and atoms relaxed, the pressure changes by +0.34 and −0.29 GPa, which is a bulk modulus of 15.8 GPa. Each 1% of volume changes a by 0.43%, b by 0.28% and c by 0.31%, and the angles too.", "The r²SCAN+rVV10 gap changes by +3 meV when squeezed and by −4 meV when stretched, so dE/d ln V is −0.18 eV and dE/dP is 11.6 meV per GPa.", "The least direct gap changes by +6 meV when squeezed and by −7 meV when stretched, so its dE/d ln V is −0.32 eV and its dE/dP is 20.5 meV per GPa.", "A slope of under 1 eV in the volume is within the method's error, so even its sign is unsure."]}, "run_times": {"this_property": ["r²SCAN+rVV10 relaxation in a fixed cell, 11 runs (32 atoms, 144 k-points): from 25 s (1 step) to 79 s (7 steps) on 16 vCPUs (Intel Xeon), summing to 9.9 min.", "r²SCAN+rVV10 single point with band energies, 3 runs (32 atoms, 36 k-points, bands at 37 k-points): 7 to 15 s each on 16 vCPUs, summing to 30 s.", "Together these used 2.8 vCPU-hours."]}}